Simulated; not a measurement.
{"what": "The passage of one Sb atom through monolayer 1H-MoS₂ with one S vacancy in the upper face.", "series": ["Metals through monolayer 1H-MoS₂ with one S vacancy in the upper face (the metal changes)", "Sb through openings in monolayer 1H-MoS₂ (the opening changes)", "Sb through sheets with one chalcogen vacancy in the upper face (the sheet changes)"], "method": "Plane-wave PAW DFT in our DFT code, with a smooth cutoff about 450 eV, Gaussian smearing of 0.01 eV, a dipole correction and a search for lower electronic states at each minimum and top. Structures, and every value that names no other method, are from r²SCAN+rVV10 on Γ alone, at its own lattice constant. The values of HSE06+rVV10, rev-vdW-DF2, RPBE are single points at those structures, and not their own minima or saddles. HSE06's rVV10 has our DFT code's own fitted damping. RPBE has no dispersion. Each value under energies includes the change that r²SCAN+rVV10 gave on a Γ-centred 3×3 k-mesh. The periodic cell is neutral, with one guest, and the sheet free-standing, with no substrate, metal film or field. Energies are static, with no zero-point or thermal terms, and with collinear spin and no spin–orbit coupling.", "search": "The learned potential PET-MAD-S 1.6 proposed the structures: it dropped the atom on up to ten spots of each face (or of one, where they're alike) and put it at 16 random places in the sheet, all within 2.4 Å of the defect's middle, and relaxed 12 ways through, of which 2 had their minima relaxed in DFT. The minima and tops given here were then relaxed in r²SCAN+rVV10, with every atom free and the cell fixed, the tops by a climbing elastic band. The atom was also dropped into the widest channel in r²SCAN+rVV10 itself. The path is the lowest over all those hops, which may be joined through copies by symmetry. Hops that looked far lower than the highest weren't climbed. No path was tried on which the atom stays behind in place of one of the sheet's, so a lower route may exist.", "lab_check": "The barriers are unchecked, as we found no measured one for a metal's passage through a known opening. Against related measurements, mostly on supported sheets or bulk crystals, r²SCAN+rVV10 missed two of our marks. Taking a top under the free atom's energy plus 0.3 eV as passable, it gave 4 of 5 reported outcomes (3 of them inferred with DFT's help), but not the only one that was blocked, Au at bilayer silica. For K on graphene it gave a binding 46% (0.46 eV) stronger, and a height just over 7% lower, than those on graphite, against marks of 25% and 7%. It met our marks on 6 bond lengths in graphene's holes (1.2% off on average; 4 are EXAFS fits of N-doped carbon powders) and on adatoms' sites and magnetism (5 of 6 right, but not Co's site).", "known_errors": "The search can miss a lower path or minimum. A second one, with other random starts and twice the effort, moved 5 of 58 random cases' barriers by over 0.1 eV: one down by 0.4 eV (53%), and four up by 8 to 14%. Another learned potential led DFT to a barrier over 0.1 eV lower in 2 of 27 (by 4 to 5%), and to such a deeper minimum in 1 of 28 (by 7% of its binding). Cells about twice as large moved 10 barriers by 0.05 eV on average (1.5% of their mean, but 45% of the smallest), and their binding energies by up to 7%, though the cases that depend most on the k-mesh weren't among them. In 4 cases VASP, on the same structures, differed by up to 0.02 eV in the barrier (at most 8%) and up to 0.13 eV in the binding energy (29% of that one).", "definitions": "A minimum counts if the guest has pulled none of the sheet's atoms from its place and lies within 3.2 Å of the defect's axis, or else only where no other was found. A landing is the lowest such one that an atom dropped from that side relaxed into, which can lie within the sheet, or at which the proposed paths stopped at over 2.1 Å from the middle on that side, if the way from there has the same top. A barrier is the path's top over that landing, so it leaves out the energy to get away again afterwards. The binding energy is the free atom's and the empty sheet's, less that of the deepest minimum that counts, which needn't lie on the path. A height is over the sheet's middle plane, as that lies about the atom. The solid metal is rhombohedral Sb.", "empty_sheet": {"cell": "Mo27S53", "unstrained_lattice_constant_A": 3.172, "faces_are_alike": false, "widest_straight_channel_radius_to_the_nuclei_A": 1.76, "cell_moment_muB": {"r²SCAN+rVV10": 0.0, "HSE06+rVV10": 0.0, "rev-vdW-DF2": 0.0, "RPBE": 0.0}, "highest_filled_and_lowest_empty_level_from_the_upper_vacuum_eV": {"r²SCAN+rVV10": [-6.08, -4.83], "HSE06+rVV10": [-6.37, -4.65]}, "about": "This is the lowest form that was found from starts near the plain cut. One whose atoms have hopped to other sites could be lower.", "largest_move_as_the_opening_relaxed_A": 0.1}, "free_atom_moment_muB": {"r²SCAN+rVV10": 3.0, "HSE06+rVV10": 3.0, "rev-vdW-DF2": 3.0, "RPBE": 3.0}, "energies": {"barrier_from_above_eV": {"r²SCAN+rVV10": 7.78, "HSE06+rVV10": 7.6, "rev-vdW-DF2": 7.61, "RPBE": 7.53}, "barrier_from_below_eV": {"r²SCAN+rVV10": 5.08, "HSE06+rVV10": 4.62, "rev-vdW-DF2": 4.86, "RPBE": 5.14}, "binding_energy_eV": {"r²SCAN+rVV10": 3.21, "HSE06+rVV10": 3.69, "rev-vdW-DF2": 3.35, "RPBE": 2.33}, "top_over_the_free_atom_eV": {"r²SCAN+rVV10": 4.57, "HSE06+rVV10": 3.92, "rev-vdW-DF2": 4.26, "RPBE": 5.21}, "deepest_minimum_over_the_solid_metal_eV": {"r²SCAN+rVV10": -0.42}, "top_over_the_solid_metal_eV": {"r²SCAN+rVV10": 7.36}, "deepest_minimum_over_an_adatom_on_the_perfect_sheet_eV": {"r²SCAN+rVV10": -2.93, "HSE06+rVV10": -3.38, "rev-vdW-DF2": -2.85, "RPBE": -2.53}, "top_over_an_adatom_on_the_perfect_sheet_eV": {"r²SCAN+rVV10": 4.84, "HSE06+rVV10": 4.22, "rev-vdW-DF2": 4.76, "RPBE": 5.01}}, "agreement": {"barrier_from_above": "The 4 functionals span 0.25 eV (3% of r²SCAN+rVV10's value), and agree on the sign.", "binding_energy": "The 4 functionals span 1.36 eV (42% of r²SCAN+rVV10's value), and agree on the sign.", "top_over_the_free_atom": "The 4 functionals span 1.29 eV (28% of r²SCAN+rVV10's value), and agree on the sign."}, "rates": {"about": "log₁₀ of the passages a second of an atom at the upper landing, by Arrhenius's law with an assumed, and not calculated, attempt frequency of 10¹³ per second. It leaves out getting away on the far side, and the atom's leaving by easier ways.", "at_100_C": {"r²SCAN+rVV10": -92.1, "HSE06+rVV10": -89.6, "rev-vdW-DF2": -89.8, "RPBE": -88.7, "spread_in_decades": 3.4}, "at_400_C": {"r²SCAN+rVV10": -45.2, "HSE06+rVV10": -43.9, "rev-vdW-DF2": -44.0, "RPBE": -43.4, "spread_in_decades": 1.9}}, "landing_from_above": {"height_A": 2.07, "nearest_neighbours_A": {"Mo": [2.77, 2.78, 2.81]}, "guest_hirshfeld_moment_muB": 0.21, "guest_bader_charge_e": 0.19, "largest_move_of_a_sheet_atom_A": 0.14, "cell_moment_muB": {"r²SCAN+rVV10": 1.0, "HSE06+rVV10": 1.0, "rev-vdW-DF2": 1.0, "RPBE": 1.0}, "highest_filled_and_lowest_empty_level_from_the_upper_vacuum_eV": {"r²SCAN+rVV10": [-5.95, -5.64], "HSE06+rVV10": [-6.21, -5.54]}}, "landing_from_below": {"height_A": -3.98, "nearest_neighbours_A": {"S": [2.47]}, "guest_hirshfeld_moment_muB": 1.67, "guest_bader_charge_e": 0.5, "largest_move_of_a_sheet_atom_A": 0.12, "cell_moment_muB": {"r²SCAN+rVV10": 1.0, "HSE06+rVV10": 1.0, "rev-vdW-DF2": 1.0, "RPBE": 1.0}, "highest_filled_and_lowest_empty_level_from_the_upper_vacuum_eV": {"r²SCAN+rVV10": [-5.32, -4.91], "HSE06+rVV10": [-5.78, -4.82]}}, "top_of_the_path": {"height_A": -1.43, "nearest_neighbours_A": {"S": [2.29], "Mo": [2.6, 2.77, 2.93]}, "guest_hirshfeld_moment_muB": 0.18, "guest_bader_charge_e": 0.48, "sheet_bonds_opened": ["Mo–S from 2.37 to 4.83 Å"], "sheet_bonds_made": ["Mo–S from 4.00 to 2.54 Å"], "largest_move_of_a_sheet_atom_A": 1.45, "cell_moment_muB": {"r²SCAN+rVV10": 1.0, "HSE06+rVV10": 1.0, "rev-vdW-DF2": 1.0, "RPBE": 1.0}, "highest_filled_and_lowest_empty_level_from_the_upper_vacuum_eV": {"r²SCAN+rVV10": [-5.61, -4.91], "HSE06+rVV10": [-5.97, -4.81]}, "energy_of_bending_the_sheet_alone_eV": 7.4}, "path": {"about": "From above to below, in r²SCAN+rVV10, without the finer mesh. Energies count from the landing from above, and the images' include the smearing's entropy.", "steps": [{"minimum_eV": 0.0, "height_A": 2.07, "nearest_neighbours_A": {"Mo": [2.77, 2.78, 2.81]}}, {"hop": "climbed", "top_eV": 7.75, "images_height_A": [2.07, 1.27, 0.62, -0.04, -1.43, -2.44, -2.96, -3.7, -3.98], "images_eV": [0.0, 3.88, 5.02, 5.94, 7.75, 5.48, 4.71, 3.11, 2.7], "images_cell_moment_muB": [1.0, 1.0, 1.0, 1.0, 1.0, 1.0, 3.0, 1.0, 1.0]}, {"minimum_eV": 2.7, "height_A": -3.98, "nearest_neighbours_A": {"S": [2.47]}}], "crosses_this_far_from_the_axis_A": 0.8, "higher_paths_tops_eV": [8.58]}, "structures": {"about": "Cartesian positions in Å, from r²SCAN+rVV10, of the guest and of 24 of the sheet's atoms about its way.", "cell": [[14.276, 8.242, 0.0], [-14.276, 8.242, 0.0], [0.0, 0.0, 17.0]], "empty": ["Mo 3.14 -1.81 -0.03", "Mo 1.53 0.89 -0.08", "S 3.08 0.00 1.52", "S 3.16 0.02 -1.60", "Mo 4.74 0.92 0.00", "Mo -1.53 0.89 -0.08", "S 0.00 0.00 -1.65", "S -1.54 2.67 1.52", "S -1.60 2.73 -1.60", "Mo 0.00 3.63 -0.03", "S 1.54 2.66 1.52", "S 1.60 2.73 -1.60", "Mo 3.16 3.65 0.00", "S 4.75 2.74 1.57", "S 4.76 2.75 -1.54", "Mo -3.14 -1.81 -0.03", "S -1.54 -2.66 1.52", "S -1.56 -2.75 -1.60", "Mo 1.58 -4.56 0.00", "Mo 0.00 -1.77 -0.08", "S 1.54 -2.66 1.52", "S 1.56 -2.75 -1.60", "S -3.08 0.00 1.52", "S -3.16 0.02 -1.60"], "landing_from_above": ["Sb 0.04 -0.01 2.09", "Mo 3.17 -1.82 0.02", "Mo 1.59 0.96 0.01", "S 3.17 0.01 1.57", "S 3.17 0.00 -1.55", "Mo 4.76 0.92 0.00", "Mo -1.59 0.90 -0.02", "S 0.01 0.00 -1.51", "S -1.56 2.73 1.55", "S -1.58 2.74 -1.56", "Mo 0.02 3.66 0.00", "S 1.60 2.78 1.57", "S 1.59 2.76 -1.57", "Mo 3.18 3.68 -0.01", "S 4.76 2.76 1.55", "S 4.76 2.75 -1.56", "Mo -3.17 -1.84 -0.01", "S -1.61 -2.77 1.56", "S -1.60 -2.76 -1.57", "Mo 1.58 -4.58 0.01", "Mo -0.04 -1.85 0.00", "S 1.57 -2.74 1.56", "S 1.58 -2.74 -1.54", "S -3.16 -0.02 1.55", "S -3.17 0.00 -1.57"], "landing_from_below": ["Sb 0.00 -0.01 -4.01", "Mo 3.16 -1.81 -0.03", "Mo 1.63 0.89 -0.10", "S 3.12 -0.01 1.53", "S 3.21 0.01 -1.62", "Mo 4.76 0.91 -0.01", "Mo -1.63 0.89 -0.10", "S 0.00 0.01 -1.54", "S -1.56 2.66 1.51", "S -1.60 2.76 -1.60", "Mo 0.00 3.63 -0.03", "S 1.56 2.67 1.51", "S 1.60 2.76 -1.60", "Mo 3.17 3.65 -0.01", "S 4.75 2.74 1.56", "S 4.77 2.75 -1.55", "Mo -3.16 -1.81 -0.03", "S -1.55 -2.66 1.53", "S -1.57 -2.76 -1.59", "Mo 1.58 -4.56 0.01", "Mo 0.00 -1.80 -0.07", "S 1.55 -2.67 1.53", "S 1.57 -2.76 -1.59", "S -3.12 -0.01 1.53", "S -3.21 0.01 -1.62"], "top_of_the_path": ["Sb 0.92 0.35 -1.71", "Mo 3.22 -1.88 -0.14", "Mo 2.68 1.56 -0.22", "S 3.21 -0.06 1.47", "S 3.66 -0.15 -1.72", "Mo 5.05 0.74 0.12", "Mo -1.73 0.72 -0.51", "S -1.02 -0.51 -2.55", "S -1.47 2.45 1.27", "S -1.61 2.81 -1.75", "Mo -0.01 3.71 -0.12", "S 1.58 2.82 1.48", "S 1.70 3.23 -1.72", "Mo 3.16 4.02 0.11", "S 4.70 2.72 1.62", "S 4.63 2.68 -1.39", "Mo -3.28 -1.90 -0.17", "S -1.57 -2.60 1.31", "S -1.83 -3.04 -1.79", "Mo 1.54 -4.53 -0.07", "Mo -0.25 -1.87 -0.54", "S 1.39 -2.51 1.25", "S 1.64 -2.83 -1.77", "S -3.04 -0.06 1.32", "S -3.55 -0.06 -1.76"]}, "run_times": ["relaxation with r²SCAN+rVV10 in our DFT code (3 atoms): 6 s on 8 vCPUs (AMD EPYC).", "starting structures, relaxed by the learned potential PET-MAD-S 1.6 (80 atoms): 50 s on 4 vCPUs (AMD EPYC).", "r²SCAN+rVV10 relaxations in our DFT code, with searches for lower electronic states, 22 runs (80 to 81 atoms): 90 to 1,161 s each on 16 vCPUs (AMD EPYC, Intel Xeon).", "a search for resting places and paths, by the learned potential PET-MAD-S 1.6 (81 atoms): 1,951 s on 8 vCPUs (AMD EPYC).", "r²SCAN+rVV10 climbing elastic band in our DFT code, with a search for lower electronic states at its top, 2 runs (81 atoms): 2,139 to 3,536 s each on 16 vCPUs (AMD EPYC).", "single points in our DFT code, with searches for lower electronic states, by r²SCAN+rVV10, rev-vdW-DF2, RPBE, 5 runs (1 to 81 atoms): 48 to 1,180 s each on 16 vCPUs (AMD EPYC, Intel Xeon).", "HSE06+rVV10 single point in our DFT code, started from r²SCAN+rVV10's, with searches for lower electronic states, 5 runs (1 to 81 atoms): 15 to 42 s each on one H200.", "single points in our DFT code, with searches for lower electronic states, by r²SCAN+rVV10 (80 atoms): 526 s on 16 vCPUs (AMD EPYC).", "r²SCAN+rVV10 relaxation of the solid metal in our DFT code (2 atoms): 16 s on 8 vCPUs (AMD EPYC)."]}